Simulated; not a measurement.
{"step": "a step that breaks As1–As8 and As7–H248 and forms As7–As8 and O167–H248, which the search gave in place of As–H–As → As–As + H on a nearby anion, in a cell of charge +1", "site": "one of the stack's own As–As bonds", "place": "1.2 Å into the In₀.₅Ga₀.₅As from interface 2, the lower As-terminated (001) face of In₀.₅Ga₀.₅As under Al₂O₃", "stack": "Al₂O₃ on As-terminated In₀.₅Ga₀.₅As(001)", "model": "The clean cell has 247 atoms and is 11.8 × 11.7 Å in the plane. It repeats 20 Å of In₀.₅Ga₀.₅As and 12 Å of amorphous Al₂O₃, with no vacuum. The cell is a periodic stack of 20 Å of In₀.₅Ga₀.₅As(001), at its own r²SCAN lattice in the plane, and 12 Å of amorphous Al₂O₃, of about 3.2 g/cm³. The alloy is ordered, with In and Ga in alternate planes that are normal to the interface. The channel's two faces have 13 As–Al and 4 As–H bonds, and 4 As–As between their own atoms. The film has just enough oxygen to close every shell. The learned potentials NEP89 and PET-MAD melted the film and cooled it over about 110 ps, with restraints that kept the faces' chosen bonds, the layers and a small dipole, and kept it from crystallising. It was chosen from several such quenches for a clean gap and a weak field in the channel, in r²SCAN. r²SCAN made and undid 12 defects in it, to let it settle, and relaxed its atoms and its period. A real interface has many local structures, and this is only one model. Its faces' As was allowed to bond to the film's metal but not to O, which sets a large dipole. Seven As atoms there are threefold. In HSE06 the film's bands, and probably its defects' levels with them, lie 1.7 eV lower against the channel than on a cation-terminated (001) face, and the barrier for electrons is 1.1 eV in place of 2.8. Measured barriers are nearer the latter.", "method": "Plane-wave PAW DFT in our DFT code, with waves that fade out about a cutoff of 510 eV and end at 561, the one k-point (¼, ¼, ¼) and 0.01 eV of Gaussian smearing. A model of springs sketched routes for this step, with its possible partners and the sides from which they meet. PET-MAD and another learned potential followed those, and proposed 2 routes. The meta-GGA r²SCAN took a single point at each one's top, and relaxed the ends of each, with all atoms free in a fixed lattice. It ran a climbing-image nudged elastic band of five inner images on 1 of them. The screened hybrid HSE06 then relaxed that route's ends and band again. The values in the double range-separated hybrid HISS are single points on HSE06's structures. A charge's periodic images are removed by this study's own solution of Komsa and Pasquarello's model for layered dielectrics. A band edge is the bulk's in the same functional, lined up by the potential in its layer. Every functional's start, top and end were solved with a search for lower electronic states. This is one step at one site of one model, and another mechanism can be lower. The energies have no vibrations, tunnelling or temperature.", "known_errors": "Against 10 measured activation energies of H₂'s reaction with dangling bonds and of the H's loss, with zero-point terms, HSE06 was 0.35 eV off on average (16% of their size). That missed our marks, but beat predicting no change between like cases. The others' mean misses were: HISS 0.36 eV (17%), r²SCAN 0.39 eV (18%). At the Si and Ge of a channel, its barriers counted from H₂ in the gas were on average 0.33 eV too low (21%), and its energies to free an H atom 0.48 eV too high (18%). Some of the measured barriers count from H₂ dissolved in the oxide, which could move that first error by 0.1 eV (6%) either way. Those are all in Si, SiGe, SiC or SiO₂, and no other material's, passivant's or step's energy was checked. In 162 cases drawn at random, a wider search from another seed found a top over 0.1 eV lower in r²SCAN for 11, by up to 1.05 eV (65% of its barrier). In 124 cases, VASP's r²SCAN barrier on the same structures differed by 0.01 eV on average (0.9%).", "notes": ["The path was begun for the named step, so a more direct one between these ends can be much lower.", "In HSE06 and r²SCAN the step between the relaxed ends differs from its name, as As1–As8 also breaks and As8–H248 is parted at both ends.", "In HSE06 and r²SCAN H248 starts on As7 alone, and not midway in a bond.", "In HSE06 the path passes a well of at least 0.49 eV, so it is more than one step, and only one of its tops was climbed.", "In r²SCAN the path passes a well of at least 0.20 eV, so it is more than one step, and only one of its tops was climbed."], "conventions": "The reaction energy is the end's less the start's. Each is this route's own local minimum, with the reactants or the products side by side, and their lowest form can lie well under it. Atoms keep their numbers in the clean stack, but for added ones and the site's own H, which follow those, and z runs across the layers. Each near atom is given in one periodic image, so a bond may cross the cell's edge. An IAO charge is an atom's charge in our DFT code's intrinsic atomic orbitals. This thin cell's gap is wider than the bulk's, so it can hold a carrier on atoms that it would leave in a thick layer.", "bonds_in_HSE06": {"broken": ["As1–As8", "As7–H248"], "formed": ["As7–As8", "O167–H248"]}, "barrier_eV": {"HSE06": 1.84, "HISS": 2.02, "r²SCAN": 1.8}, "reverse_barrier_eV": {"HSE06": 0.75, "HISS": 0.81, "r²SCAN": 0.64}, "reaction_energy_eV": {"HSE06": 1.08, "HISS": 1.2, "r²SCAN": 1.16}, "agreement_of_the_functionals": {"spread_of_the_barrier": "0.22 eV, or 12% of HSE06's barrier", "all_give_the_reaction_energy_one_sign": true}, "paths": {"HSE06": {"distance_along_it_angstrom": [0.0, 1.71, 3.37, 4.03, 5.32, 6.79, 8.51], "uncorrected_energy_eV": [0.0, 0.81, 1.31, 0.93, 0.82, 1.83, 1.07], "lengths_angstrom": {"As1–As8": [2.48, 2.5, 2.95, 3.62, 4.03, 4.14, 4.25], "As7–As8": [4.66, 4.19, 2.95, 2.49, 2.45, 2.47, 2.5], "As7–H248": [1.52, 1.54, 1.54, 1.53, 1.53, 1.73, 2.96], "As8–H248": [3.2, 3.16, 3.28, 2.93, 2.94, 2.73, 2.54], "O167–H248": [3.43, 3.14, 2.89, 2.91, 2.88, 1.36, 0.98]}}, "r²SCAN": {"distance_along_it_angstrom": [0.0, 1.37, 2.89, 4.51, 5.57, 6.96, 8.7], "uncorrected_energy_eV": [0.0, 0.45, 0.97, 0.78, 0.77, 1.79, 1.14], "lengths_angstrom": {"As1–As8": [2.5, 2.5, 2.52, 3.79, 4.03, 4.13, 4.25], "As7–As8": [4.67, 4.36, 3.68, 2.48, 2.47, 2.49, 2.52], "As7–H248": [1.52, 1.53, 1.54, 1.53, 1.53, 1.75, 2.99], "As8–H248": [3.21, 3.03, 3.64, 2.92, 2.93, 2.74, 2.55], "O167–H248": [3.42, 3.29, 2.9, 2.93, 2.82, 1.35, 0.99]}}}, "hydrogen's_vibrations_in_r²SCAN": {"moving_atoms_with_all_others_held": ["H248"], "harmonic_modes_per_cm": {"start": [551, 598, 2146], "top": ["908i", 931, 1124], "end": [603, 1187, 3219]}, "zero_point_energy_to_add_eV": {"barrier": {"H": -0.077, "D": -0.054}, "reverse_barrier": {"H": -0.183, "D": -0.13}, "reaction_energy": {"H": 0.106, "D": 0.075}}}, "rates": {"about": "Estimates as (kT/h) exp(−barrier/kT), with any zero-point term above, and with no entropy or tunnelling. They are for atoms that already lie as at that end, so the supply of a reactant isn't in them. A barrier under 0.15 eV has none, nor has a path with no top between its ends, or an end that is held or that lies over a dip. The isotope ratio is from the harmonic partition functions of the modes above. An error of 0.1 eV is a factor of 18 at 125 °C, and of 6 at 400 °C.", "forward at 125 °C": {"log10_per_second": {"HSE06": -9.4, "HISS": -11.7, "r²SCAN": -8.9}, "spread_in_decades": 2.8, "rate_over_that_with_D_for_every_moving_H": 2.3}, "forward at 400 °C": {"log10_per_second": {"HSE06": -0.1, "HISS": -1.4, "r²SCAN": 0.2}, "spread_in_decades": 1.6, "rate_over_that_with_D_for_every_moving_H": 1.8}, "reverse at 125 °C": {"log10_per_second": {"HSE06": 5.7, "HISS": 5.0, "r²SCAN": 7.1}, "spread_in_decades": 2.1, "rate_over_that_with_D_for_every_moving_H": 5.0}, "reverse at 400 °C": {"log10_per_second": {"HSE06": 8.9, "HISS": 8.5, "r²SCAN": 9.7}, "spread_in_decades": 1.2, "rate_over_that_with_D_for_every_moving_H": 2.7}}, "electrons_in_HSE06": {"gap of In₀.₅Ga₀.₅As, eV": 0.52, "start": {"iao_charges": {"H248": 0.0, "As7": -0.16, "As8": 0.09, "O167": -0.93}}, "top": {"iao_charges": {"H248": 0.2, "As7": -0.24, "As8": 0.11, "O167": -0.88}}, "end": {"iao_charges": {"H248": 0.37, "As7": -0.19, "As8": 0.09, "O167": -0.77}}}, "ends_in_HSE06": {"start": [{"atom": "H248", "bonds_angstrom": {"As7": 1.516}}, {"atom": "As7", "bonds_angstrom": {"H248": 1.516, "Ga16": 2.494, "Al111": 2.584, "In15": 2.771}, "bond_angles_degrees": [89.1, 91.9, 96.0, 107.6, 114.3, 137.6]}, {"atom": "As8", "bonds_angstrom": {"H108": 1.508, "As1": 2.485, "Ga14": 2.65, "In11": 2.719}, "bond_angles_degrees": [102.2, 104.0, 109.7, 112.9, 113.2, 113.9]}, {"atom": "O167", "bonds_angstrom": {"Al233": 1.704, "Al111": 1.75}, "bond_angles_degrees": [155.1]}], "end": [{"atom": "H248", "bonds_angstrom": {"O167": 0.98}}, {"atom": "As7", "bonds_angstrom": {"As8": 2.5, "Ga16": 2.566, "Al111": 2.573, "In15": 2.888}, "bond_angles_degrees": [97.3, 97.5, 104.5, 105.1, 108.8, 138.0]}, {"atom": "As8", "bonds_angstrom": {"H108": 1.53, "As7": 2.5, "Ga14": 2.599, "In11": 2.673}, "bond_angles_degrees": [97.1, 102.2, 102.5, 115.0, 117.5, 119.3]}, {"atom": "O167", "bonds_angstrom": {"H248": 0.98, "Al233": 1.797, "Al111": 1.919}, "bond_angles_degrees": [96.6, 99.4, 157.8]}]}, "near_atoms_in_HSE06_angstrom": {"start": {"H248": [0.75, -0.14, 1.94], "O167": [0.72, 0.2, -1.47], "As7": [-0.16, -1.27, 1.5], "Al111": [0.78, -1.45, -0.9], "H108": [2.65, 1.84, 0.42], "Al233": [0.0, 1.73, -1.71], "O176": [-1.05, -1.71, -1.62], "As8": [2.86, 2.26, 1.85], "Al152": [-2.44, -0.68, -1.96], "O156": [2.69, -1.55, -1.17], "O205": [-1.12, 2.9, -0.96], "O241": [1.37, 2.84, -1.34], "In15": [-2.27, -0.01, 2.77], "O149": [-0.56, 1.93, -3.39], "Al173": [2.96, -0.78, -2.76], "Ga14": [0.68, 3.28, 2.95], "H107": [-2.8, -2.95, 1.59], "Al182": [2.94, 2.5, -2.05], "Ga16": [0.87, -2.85, 3.13], "O209": [1.9, -1.32, -4.01], "O136": [3.49, 0.93, -2.75], "In11": [3.72, -0.01, 3.08], "As23": [-0.65, 1.53, 4.23], "As24": [2.06, -1.34, 4.62], "As1": [4.75, 3.87, 1.65]}, "top, those over 0.1 Å from the start": {"H248": [0.0, 0.0, 0.0], "O167": [0.49, 0.27, -1.24], "As7": [0.01, -0.8, 1.53], "Al111": [0.88, -1.48, -1.0], "H108": [1.98, 1.32, 0.54], "Al233": [0.03, 1.86, -1.72], "O176": [-0.94, -1.73, -1.6], "As8": [1.56, 1.08, 1.96], "Al152": [-2.32, -0.64, -1.94], "O156": [2.73, -1.44, -1.23], "O205": [-1.07, 3.02, -0.99], "In15": [-2.36, 0.08, 2.89], "Al173": [3.1, -0.72, -2.83], "Ga14": [0.43, 3.09, 3.04], "Al182": [3.05, 2.58, -2.01], "Ga16": [0.96, -3.0, 3.23], "O209": [1.87, -1.17, -3.95], "O136": [3.57, 0.99, -2.72], "In11": [3.61, -0.13, 3.14], "As23": [-0.86, 1.5, 4.48], "As24": [2.0, -1.43, 4.73], "As1": [4.66, 3.77, 1.47]}, "end, those over 0.1 Å from the start": {"H248": [1.32, 0.66, -0.52], "O167": [0.76, 0.34, -1.25], "As7": [0.04, -1.02, 1.56], "Al111": [0.86, -1.53, -0.82], "H108": [2.19, 1.17, 0.64], "Al233": [0.0, 1.9, -1.73], "O176": [-0.91, -1.63, -1.62], "As8": [1.52, 0.95, 2.0], "O205": [-1.09, 3.03, -1.0], "Al173": [3.06, -0.73, -2.79], "Ga14": [0.41, 3.07, 3.02], "Al182": [3.03, 2.6, -2.01], "O209": [1.87, -1.17, -3.95], "O136": [3.53, 0.99, -2.68], "In11": [3.6, -0.16, 3.24], "As23": [-0.83, 1.44, 4.46], "As24": [2.03, -1.5, 4.81], "As1": [4.67, 3.75, 1.48]}}, "run_times": ["r²SCAN relaxation in our DFT code (247 atoms): 162 s on 16 vCPUs (AMD EPYC).", "r²SCAN single point with a search for lower states in our DFT code, 4 runs (247 to 248 atoms): 108 to 379 s each on 32 vCPUs (AMD EPYC, Intel Xeon).", "sketches of the reaction's routes from a model of springs: 3 s on 2 vCPUs (Intel Xeon).", "searches for saddles and their ends with a learned potential, and not DFT (248 atoms): 11 s on one shared H100.", "r²SCAN single point in our DFT code, 2 runs (248 atoms): 109 to 150 s each on 16 vCPUs (AMD EPYC, Intel Xeon).", "r²SCAN relaxation of a reaction's end in our DFT code, 4 runs (248 atoms): 169 to 438 s each on 16 vCPUs (AMD EPYC, Intel Xeon).", "search of the reaction's routes with the learned potential PET-MAD (248 atoms): 622 s on 16 vCPUs (Intel Xeon).", "r²SCAN elastic band in our DFT code (248 atoms): 1,300 s on 32 vCPUs (Intel Xeon).", "HSE06 relaxation in our DFT code (247 atoms): 280 s on 32 vCPUs (AMD EPYC).", "HSE06 single point with a search for lower states in our DFT code (247 atoms): 54 s on one H200.", "HSE06 relaxation of a reaction's end in our DFT code (248 atoms): 19 s on one H100.", "HSE06 relaxation of a reaction's end in our DFT code (248 atoms): 257 s on 32 vCPUs (AMD EPYC).", "HSE06 elastic band in our DFT code (248 atoms): 186 s on one H100.", "HSE06 single point with a search for lower states in our DFT code, 3 runs (248 atoms): 53 s each on one H100.", "HISS single point with a search for lower states in our DFT code, 3 runs (248 atoms): 71 to 74 s each on one H100.", "HISS single point with a search for lower states in our DFT code (247 atoms): 81 s on one H200.", "r²SCAN displacements of hydrogen in our DFT code, 3 runs (248 atoms): 427 to 863 s each on 16 vCPUs (AMD EPYC 9755, Intel Xeon)."]}